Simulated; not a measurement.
{"formula": "NbCo2B4", "space_group": "Immm", "property": "optical response and colour of a metal", "method": {"name": "r²SCAN", "program": "dft", "known_error": "In our tests on 21 metals, its reflectance near 633 nm missed the measured one by 4 percentage points in the median, but by 19 to 28 in copper, TiN and AuAl₂, and in an earlier test by 38 in VN."}, "notes": ["The spectrum is that of independent particles, without local fields or spin–orbit coupling. The free electrons' damping isn't calculated, but taken as 0.1 eV. The transitions between bands are smeared by 0.1 eV, and their lifetimes, which would smooth peaks and dips, are left out.", "A reflectance is a flat surface's at normal incidence, and the colour is that of its mirror reflection in daylight. They and ε are means over polarisations. The film is free-standing and has that mean ε, and the sunlight is AM1.5G. The sphere is far smaller than the wavelength, and a value for a range is a mean over photon energy.", "The lowest plasmon is taken as the first energy at which ε₁ rises through zero with an ε₂ under 2, or under 5 if that zero is sharp. The strongest peak of energy loss can lie far higher. Over 8 eV ε₁ often grazes zero, so the plasmon can be many eV wide, and another zero could have counted. Its energy hasn't been tested against measurement.", "The remaining notes are on the crystal's structure and ground state.", "r²SCAN puts the magnetic metals Cr, Fe and Co too low in energy beside many of their compounds, so one that has been made can seem unstable, most of all where that element is among its competing phases."], "structure": {"cell": {"a": 3.032, "b": 3.12, "c": 12.399}, "sites": [["Nb", "2a", 0, 0, 0], ["Co", "4j", 0.5, 0, 0.1867], ["B", "4i", 0, 0, 0.4239], ["B", "4j", 0.5, 0, 0.3476]], "relaxed_in": "r²SCAN", "starting_structure": "a calculated one, made by putting other elements into a structure from the Materials Project or the Crystallography Open Database and relaxing it with the learned potential PET-OMat"}, "values": {"unscreened_plasma_energy_of_free_electrons_eV": 4.25, "least_unscreened_plasma_energy_over_polarisations_eV": 3.49, "polarisation_of_plasmon_and_onset": "along b", "lowest_plasmon_eV": 23.5, "interband_onset_eV": null, "reflectance_percent": {"450 nm": 48, "550 nm": 53, "633 nm": 57, "650 nm": 57}, "permittivity_at_633_nm": {"ε1": 1.1, "ε2": 25}, "interband_ε2": {"0.5 eV": 40, "0.75 eV": 29, "1 eV": 21, "1.25 eV": 28, "1.5 eV": 26, "2 eV": 23, "3 eV": 14, "5 eV": 12}, "colour_CIELAB": {"L*": 78, "a*": 0, "b*": 4, "C*": 4}, "sunlight_absorbed_by_an_opaque_piece_percent": 45, "daylight_through_a_10_nm_film_percent": 21, "width_of_hyperbolic_range_eV": 0.0, "absorption_of_a_small_sphere_in_water_um2_per_um3": {"400 to 700 nm": 13, "700 to 1350 nm": 4.5}, "mean_interband_ε2_from_800_to_2500_nm": 28}, "ground_state": {"method": "r²SCAN", "program": "dft", "energy_above_hull_meV_per_atom": 10, "magnetic_order": "none"}, "notes_on_the_results": {"notes": ["The free electrons' plasma energy is 4.25 eV (4.4 along a, 4.8 along b and 3.5 along c). The plasmon is given for light polarised along b, where the crystal conducts best. That polarisation's ε₁ first rises through zero at 1.15 eV, but with an ε₂ of 20 that is too damped to count as a plasmon. The lowest zero that is sharp, or has little loss, is the plasmon at 23.50 eV.", "Up to 8 eV, the mean ε₂ of the transitions between bands has local peaks of 41 at 0.5 eV and 29 at 1.4 eV. For light polarised along b, the ε₂ of the transitions between bands is already over 1 at 0.3 eV, the lowest energy that is looked at, so no onset is given. A clear window, in which it stays under 1 just above the plasmon, is looked for only where the plasmon lies under 5 eV.", "At 633 nm, by axis, ε is 0.59 + 22i along a, 5.2 + 29i along b and −2.5 + 23i along c. Depending on the polarisation, it reflects 55% along a, 57% along b and 58% along c, a contrast of 3 points.", "The absorption of a small sphere of it in water has no strong, clear peak between 0.5 and 5 eV, but rises to 36 μm² per μm³ by 5 eV. The sphere's plasmon needs ε₁ near −3.5 and a small ε₂.", "From 4.77 eV to 8 eV, the highest that is looked at, ε₁ is negative for one polarisation and positive for another, and that is the widest of several such stretches. But to count as hyperbolic it has to be larger in size than ε₂ in both, and no such range is 0.05 eV wide. Within that stretch it comes nearest at 5.32 eV, where ε is 3.8 + 12i along a, 2.1 + 13i along b and −2.9 + 11i along c."]}, "run_times": {"this_property": ["r²SCAN single point with independent-particle optics (7 atoms, 1,125 k-points, 67 bands, k·p interpolation between the k-points): 47 s on 4 vCPUs (AMD EPYC)."]}}